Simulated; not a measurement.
{"formula": "AgZnGaS3", "space_group": "Cm", "property": "point defect", "of": {"defect": "Ga vacancy"}, "method": {"name": "r²SCAN supercell at one k-point, searched from several starting structures in PBEsol, corrected for its size, and set against HSE06's band edges", "program": "VASP 6.6.1, with our DFT code for the band edges and the permittivity, our DFT code for the search for higher spins, and pydefect 0.10.1 for the correction", "known_error": "This sort of defect wasn't checked systematically, but donors' levels deeper than 0.1 eV were 0.4 eV from measured ones on average, and anion vacancies' 0.6 eV, and localised holes were up to 0.8 eV too deep; formation energies were 0.5 eV off for Schottky and Frenkel pairs, nearly all in halides, and a like calculation of neutral oxygen vacancies was 0.8 eV off."}, "notes": ["Charges from +3 to −3 were calculated, in a supercell of 48 atoms whose images lie 9.5 Å apart. There, at one mean-value k-point, away from Γ, VASP relaxed 32 defect structures with PBEsol, and then, with r²SCAN, the best at each charge that the defect held. A relaxation stops, often at its first step in the second functional, once it is predicted to gain under 4 meV more in the first or 8 meV in the second, and that gain is counted. One that runs out of steps may have up to 50 meV left. The size correction (after Kumagai and Oba) uses a static permittivity of 8.6 to 9.4 by axis.", "At a charge of −1 or above, the vacancy's holes can bond the anions around it in many ways. So further starting structures brought those anions together, or moved one towards the empty site. The most promising new structures, if any, were also relaxed in r²SCAN, and count where it finds them clearly lower. A still lower one isn't ruled out.", "The remaining notes are on the crystal's structure and ground state.", "r²SCAN puts Cu's and Ag's filled d levels too high, so such a compound's gap is typically 0.6 to 1.1 eV too narrow, and can close."], "caution": "Some of these results are doubtful; see the notes after them.", "values": {"host_band_gap_eV": 1.93, "stable_charges": null, "transition_levels": [{"charges": "+1/0", "above_valence_band_eV": null, "below_conduction_band_eV": null}, {"charges": "0/-1", "above_valence_band_eV": null, "below_conduction_band_eV": null}, {"charges": "-1/-2", "above_valence_band_eV": null, "below_conduction_band_eV": null}, {"charges": "-2/-3", "above_valence_band_eV": null, "below_conduction_band_eV": null}], "formation_energy_with_fermi_level_at_valence_band_top_eV": {"+1": 1.68, "0": null, "-1": null, "-2": null, "-3": null}, "formation_energy_with_fermi_level_in_mid_gap_eV": null, "growth_for_these_energies": {"favours_the_defect": "most", "chemical_potentials_from_elements_at_0_K_eV": {"Ga": -2.29}, "in_equilibrium_with": ["the phases into which the crystal would decompose, in its place", "solid AgGaS₂ from the Materials Project", "solid AgS₂ (structure by analogy)"]}, "opposite_growth": {"chemical_potentials_from_elements_at_0_K_eV": {"Ga": -0.94}, "in_equilibrium_with": ["the phases into which the crystal would decompose, in its place", "elemental Ag", "solid ZnS from the Materials Project", "solid AgGaS₂ from the Materials Project", "solid ZnGa₂S₄ from the Materials Project"], "adds_to_formation_energy_eV": 1.35}, "unpaired_electrons": {"+1": 0, "0": 1, "-1": null, "-2": null, "-3": null}}, "structure": {"cell": {"a": 12.933, "b": 3.798, "c": 5.666, "beta": 115.86}, "sites": [["Ag", "2a", 0, 0, 0], ["Zn", "2a", 0.3326, 0, 0.3155], ["Ga", "2a", 0.6638, 0, 0.6643], ["S", "2a", 0.1777, 0, 0.4378], ["S", "2a", 0.4986, 0, 0.6981], ["S", "2a", 0.8182, 0, 0.0662]], "relaxed_in": "r²SCAN", "starting_structure": "a calculated one, made by putting other elements into a structure from the Materials Project or the Crystallography Open Database and relaxing it with the learned potential PET-OMat"}, "ground_state": {"method": "r²SCAN", "program": "our DFT code", "energy_above_hull_meV_per_atom": 22, "magnetic_order": "none"}, "notes_on_the_results": {"notes": ["Aligned by the mean electrostatic potential, HSE06's valence-band top lies 0.47 eV below r²SCAN's, and its conduction-band bottom 0.21 eV above r²SCAN's, whose gap is 1.25 eV with the supercell's settings. Unless it is said below, a deep level stays put while those edges move, so its depth changes by that edge's shift.", "At the level (−2/−3) the hole is localised on and around one S (one with 2 Ag and 1 Zn neighbours). Its energy is taken from the orbital that it empties, in the distorted cell with that orbital filled, since r²SCAN would spread it out, and moves with the valence-band top from r²SCAN to HSE06. In our tests holes that spread this far over their neighbours came out 0.2 to 0.3 eV too deep in a cell of the usual size.", "At a charge of −3, its 4 nearest S (at first 2.23 to 2.34 Å away) move about 0.1 Å inwards. At a charge of 0, with one unpaired electron, one S atom nearby moves 1.5 Å towards the site, and then has 1 S at 2.08 Å and 2 Ag at 2.51 Å. At a charge of +1, one S atom nearby moves 2.1 Å, into the empty site, and then has 2 S at 2.10 Å. At a charge of −2 the defect has the localised hole. 32% of its orbital is on one S, with 36% in all on two Ag and 16% in all on two more S nearby. The first S's bond to Zn, of 2.18 Å, lengthens by 0.06 Å, and its 2 bonds to Ag, of 2.46 Å, shorten by 0.05 Å.", "These energies put the crystal 22 meV per atom above its competing phases of other formulas, which is within the functional's error, so it is taken as level with them, which narrows the chemical potentials' range or fixes them.", "Where a closed shell's last filled and first empty orbitals lay close in energy and were at least partly localised, our DFT code relaxed it in r²SCAN both without spin and as a triplet. For the charge of +3, where they lay 0.40 eV apart, the triplet puts a hole into the valence band, and so isn't counted as a state of the defect; its total energy is 0.28 eV lower than the closed shell's. With the true, wider gap the defect might hold such a triplet, so the spin at +3 is unsure in r²SCAN. For the charge of −1, where they lay 0.03 eV apart, the triplet puts a hole into the valence band, and so isn't counted as a state of the defect; its total energy is 0.08 eV lower than the closed shell's. With the true, wider gap the defect might hold such a triplet, so the spin at −1 is unsure in r²SCAN. No state with opposed spins and no net moment was sought.", "For the charge of +3 the higher spin is passed over only for how its spread carriers are counted. With the true, wider gap the defect might hold them otherwise than in r²SCAN, and that spin might then be the lower. So the energy at a charge of +3 turns on that, and isn't settled.", "This method gives each carrier all of its band edge's move from r²SCAN to HSE06, or none of it, though a carrier may really take a part. Carriers that several atoms near the defect share are given none, which may leave the calculated state too low at a charge of +3, 0 and −1. Carriers in a wide orbital are given all of it, which raises the calculated state by 0.5 eV at a charge of +2, and may be too much. So the energy at a charge of +3, +2, 0 or −1 turns on that, and isn't settled. That leaves the list of stable charges and the levels (+1/0) and (0/−2) unsettled.", "The closed shell at a charge of −1 came out unstable beside a stable open one, from whose structure it wasn't started. So a lower form or spin of it may have been missed, and its energy and levels aren't settled. That charge may be the lowest in mid-gap, so the energy there isn't settled. With the Fermi level at the conduction-band bottom, Zn on Ga's site and a distant vacancy of Zn together seem to cost less, so there this vacancy may turn into such a pair.", "With the Fermi level near enough to the conduction-band bottom its energy is below zero, so it would form until it had pushed the Fermi level back.", "The size correction reaches 2.5 eV, so the energy at a charge of −3 is less sure. Only the nearest neighbours are listed, so longer bonds may be left out.", "Separate calculations, on this crystal or similar ones, suggest that, at a charge of −1, −2 or −3, the vacancy may have a lower structure than this search found, in which an atom of another element has left its own site for the empty one. So the values that this is estimated to change most aren't given, and others may be off by some tenths of an eV. The other values and notes are for the structures that were found, which may persist behind a barrier that wasn't calculated."]}, "run_times": {"this_property": ["Our DFT code, r²SCAN single point (6 atoms, 64 k-points): 4 s on 4 vCPUs (AMD EPYC 9R45).", "Our DFT code, HSE06 single point with band energies (6 atoms, 135 k-points, bands at 1 k-point): 69 s on 16 vCPUs (Intel Xeon).", "Our DFT code, r²SCAN single point with band energies (6 atoms, 135 k-points, bands at 4 k-points): 13 s on 4 vCPUs (Intel Xeon).", "Our DFT code, r²SCAN DFPT Γ-point phonons, permittivity and Born charges with their ground state (6 atoms, 200 k-points, 1,372-point k-mesh for the density and further k-points of its own for the field's response): 49 s on 16 vCPUs (AMD EPYC).", "pydefect, finite-size charge corrections, 49 runs: 2 to 4 s each on 4 vCPUs (AMD EPYC), summing to 2.2 min.", "Our DFT code, r²SCAN relaxation of a supercell's atoms, to compare its spins, 4 runs (47 atoms, 1 k-point): from 43 s (3 steps) to 9.5 min (spin-polarised, 8 steps) on 4 vCPUs (Intel Xeon), summing to 13 min.", "Its runs, timed or not, include those on the perfect crystal, and any on an element, but not those behind its hull of competing phases."]}}